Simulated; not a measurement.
{"formula": "HoIr2", "space_group": "Fd-3m", "property": "phonon-limited electrical resistivity", "method": {"name": "Harmonic phonons and their coupling to the electrons by linear response in r²SCAN, without spin–orbit coupling, and then the Boltzmann equation, whose result our own script scales to the converged plasma energy", "program": "our DFT code", "known_error": "In our tests it gave 0.35 to 1.6 times the measured resistivities of 37 compounds, and typically 0.85 times, but no crystal in those tests has 4f moments."}, "notes": ["The mesh of phonons stands for a supercell 13 Å wide. The electrons' smearing of 0.4 eV, with which the phonons were calculated, can hide a weak charge-density wave. For the sums over the Fermi surface, the phonons and their coupling were interpolated onto a much denser mesh.", "The wire is a square one along an edge of the cubic cell, whose walls scatter every electron diffusely. Wires in other directions may differ: in our two tests on cubic metals, they gave up to 7% more in NiAl, and about twice as much in ReO₃.", "The 4f moments of Ho, which would scatter the carriers too, are left out. Spin–orbit coupling is left out, which may matter with Ir.", "In our tests on 20 superconductors, λ in r²SCAN was typically 1.5 times the value inferred from experiment.", "The remaining notes are on the crystal's structure and ground state.", "Ho is calculated as trivalent, with its 4f electrons held in the core, so their moment and levels are left out. Its PAW file is pslibrary's, regenerated with an added f projector that was set by agreement with VASP.", "The ground state's values with spin–orbit coupling are our DFT code's without it, plus the changes that VASP finds in r²SCAN, since our DFT code can't add it with our PAW files that hold 4f electrons in the core."], "values": {"resistivity_300K_microohm_cm": 77, "resistivity_rise_300K_percent_per_K": 0.35, "resistivity_77K_microohm_cm": 15, "resistivity_of_8nm_wire_along_best_of_three_axes_300K_microohm_cm": 110, "current_weighted_mean_free_path_300K_nm": 3.6, "drude_lifetime_300K_fs": 9.8, "electronic_thermal_conductivity_by_wiedemann_franz_300K_W_per_m_K": 9.5, "plasma_energy_eV": 2.5, "root_mean_square_fermi_speed_1e6_m_per_s": 0.29, "states_of_both_spins_at_fermi_level_per_eV_per_atom": 0.52, "electron_phonon_coupling_lambda": 0.36, "transport_electron_phonon_coupling": 0.43, "phonon_energy_below_which_half_of_the_transport_coupling_lies_meV": 11, "phonon_energy_below_which_half_of_the_resistivity_at_77K_lies_meV": 10}, "structure": {"origin_choice": 2, "cell": {"a": 7.507}, "sites": [["Ho", "8a", 0.125, 0.125, 0.125], ["Ir", "16d", 0.5, 0.5, 0.5]], "relaxed_in": "r²SCAN", "starting_structure": "a measured one from the Crystallography Open Database"}, "ground_state": {"method": "r²SCAN", "program": "our DFT code", "energy_above_hull_meV_per_atom": 0, "magnetic_order_without_4f_moments": "none"}, "notes_on_the_results": {"notes": ["In μΩ cm, the resistivity is 1207 times the transport coupling, λ_tr, over the square of the plasma energy in eV, times 0.98 for how fully 300 K excites the phonons, and times 0.97 for the rest: the current favours the states that scatter least, and the bands change within kT of the Fermi level. The rise with temperature and the value at 77 K are by Ziman's formula, which at 77 K lay 10 to 80% above the full Boltzmann equation in our tests.", "The mean free path isn't scaled to the converged plasma energy, and its convergence with the mesh for the Fermi surface wasn't checked. With an eighth of the points on the mesh for the Fermi surface, the resistivity comes out within 1%, and the wire's differs by under 1%. The density of states on the mesh for the Fermi surface is 4% below the converged one, so λ is probably about as much too low. The figure that is given for the states at the Fermi level is the converged one, and not the mesh's. The phonons' own mesh wasn't refined. At q = (0.5, 0.5, 0.5) in the reciprocal axes of the cell that is given, where a distortion would double the primitive cell, the phonons are merely interpolated, so an instability there could be missed.", "The remaining notes are on the crystal's structure and ground state.", "Spin–orbit coupling takes the ground state's density of states at the Fermi level from 0.52 to 0.64 per eV per atom."]}, "run_times": {"this_property": ["Our DFT code, r²SCAN single point, 2 runs (6 atoms): 5 s (5×5×5 k-mesh) and 7 s (1,024 k-points) on 4 vCPUs (AMD EPYC).", "Our DFT code, r²SCAN relaxation (6 atoms, 7×7×7 k-mesh, 2 steps): 7 s on 4 vCPUs (AMD EPYC).", "Our DFT code, r²SCAN DFPT electron–phonon coupling with its ground state, Boltzmann resistivity and Eliashberg equations (6 atoms, 432 k-points, 16-point q-mesh, 8,192-point fine k- and q-mesh): 15 min on 16 vCPUs (AMD EPYC).", "Together these used 3.9 vCPU-hours."]}}